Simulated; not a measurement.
{"formula": "BaNi2Zn9", "space_group": "I4_1/amd", "property": "plasma frequency and Fermi velocity", "method": {"name": "r²SCAN", "program": "The DFT code and BoltzTraP2 26.3.1", "known_error": "In our tests on 28 metals, its plasma frequencies missed the measured ones by 13% in the median and were mostly too high, most of all in the magnets Fe and FeSn, at 1.7 and 2.6 times the measured."}, "notes": ["BoltzTraP2 interpolated the bands from 943 irreducible k-points. The sums over the Fermi surface are at 300 K, without spin–orbit coupling. The plasma frequency is Drude's, unscreened. All electrons are taken to have one mean free path λ, which isn't calculated. Correlations that make electrons heavier are left out."], "values": {"plasma_frequency_eV": 3.13, "rms_fermi_velocity_1e5_m_per_s": 3.13, "resistivity_times_mean_free_path_1e-16_ohm_m2": 17.5, "lowest_plasma_frequency_eV": 2.99, "highest_plasma_frequency_eV": 3.38, "resistivity_times_mean_free_path_along_best_axis_1e-16_ohm_m2": 15.3, "resistivity_times_mean_free_path_along_worst_axis_1e-16_ohm_m2": 18.8}, "structure": {"origin_choice": 2, "cell": {"a": 10.509, "c": 6.865}, "sites": [["Ba", "4a", 0, 0.75, 0.125], ["Ni", "8d", 0, 0, 0.5], ["Zn", "4b", 0, 0.25, 0.375], ["Zn", "32i", 0.1244, 0.0447, 0.1996]], "relaxed_in": "r²SCAN", "starting_structure": "a calculated one from the Alexandria database"}, "ground_state": {"method": "r²SCAN", "program": "dft", "energy_above_hull_meV_per_atom": 25, "magnetic_order": "none"}, "notes_on_the_results": {"notes": ["The plasma frequency is 2.99 eV in the ab plane and 3.38 along c, with a root mean square of 3.13. On their own k-mesh, these sums have 0.60 states per eV and atom at the Fermi level.", "The resistivity times λ is 18.8 × 10⁻¹⁶ Ω m² in the ab plane and 15.3 along c, with a harmonic mean of 17.5."]}, "run_times": {"this_property": ["r²SCAN single point with band energies, 9 runs (24 atoms, 160 k-points): from 23 s (bands at 36 k-points) to 3.5 min (bands at 943 k-points) on 16 vCPUs, summing to 12 min.", "BoltzTraP2, band interpolation and Boltzmann transport, 5 runs (24 atoms, 8 bands): from 2 s (36 irreducible k-points) to 7 s (943 irreducible k-points) on 4 vCPUs (AMD EPYC), summing to 18 s.", "Together these used 3.2 vCPU-hours."]}}